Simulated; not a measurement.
{"material": "A free film of cubic P-43m (the rhombohedral R3m phase before any strain) HfO2 with (111) faces, 5 layers of cations thick, at its crystal's own lattice, with 4 × (H2O taken up) on each face of the cell", "series": ["A free film of HfO2 with faces that come from the fluorite cube's {111}, 5 layers of cations thick, at its crystal's own lattice, with 4 × (H2O taken up) on each face of the cell. What changes is the phase and its face.", "A free film of cubic P-43m (the rhombohedral R3m phase before any strain) HfO2 with (111) faces, 5 layers of cations thick, at its crystal's own lattice, with both faces ended alike. What changes is the ending.", "A free film of cubic P-43m (the rhombohedral R3m phase before any strain) HfO2 with (111) faces, 5 layers of cations thick, at its crystal's own lattice, with n × (H2O taken up) on each face of the cell. What changes is the number n.", "A free film of a compound in the phase cubic P-43m (the rhombohedral R3m phase before any strain) with (111) faces, 5 layers of cations thick, at its crystal's own lattice, with 4 × (H2O taken up) on each face of the cell. What changes is the compound."], "method": "Plane-wave PAW DFT in VASP 6.6.1, with static nuclei and a 600 eV cutoff, on a neutral periodic film of Hf20O48H16 with 14 Å of vacuum and a dipole correction. It was cut from the crystal's r²SCAN+rVV10 structure (indexed on a cell of 5.063, 5.063 and 5.063 Å at 90.0°, 90.0° and 90.0°), with a face of 7.160 × 7.160 Å at 60.0°. Energies are on a 1×2 k-mesh that is shifted off Γ. Levels are on a 2×2 one with Γ, which can miss a band's edge, and so are HSE06's energies, as differences from r²SCAN+rVV10's. One-shot HSE06 is HSE06's energy and levels on r²SCAN+rVV10's orbitals, without self-consistency. There is no vibrational energy, substrate or electrode. The learned potential PET-MAD, with an electrostatic term of ours, relaxed 1688 arrangements of a face on 1 cut of the crystal, with the inside held, and then 88 whole films. It also relaxed 2 starts made from the forms that like films take at another thickness or strain, in a smaller cell or in a like compound. With steps from PET-MAD, r²SCAN+rVV10 relaxed 7 structures, and this is the lowest. The others ended +0.42, +0.61, +0.69, +0.74, +0.80 and +1.00 eV from it. One that only DFT keeps may have little or no barrier against leaving its phase. No larger cell was searched, and no other phase unless this film or a like one fell into it. Every atom was free, with no symmetry. The other functionals' values are single points on that structure and on its crystal's. By our own marks, a film keeps its phase if at most a twentieth of its middle layers' bonds break, as few are new, and as vectors they lie within 0.11 Å of the crystal's on average. A bond that moves by over 1.2 Å counts as broken.", "known_errors": ["r²SCAN+rVV10's adsorption energies of water, with no vibrations, against 10 heats measured on oxides' powders: 39% off on average (our mark is 25%), and 10 are too large in size; the changes between them are 59% off (mark 50%), and 26 of 33 go the right way. This missed our marks.", "r²SCAN+rVV10's adsorption energies of water and ammonia, with no vibrations, against 6 from thermal desorption off single faces of TiO2 and MgO: 24% off on average (our mark is 25%), and 5 are too large in size; the changes between them are 40% off (mark 50%), and 6 of 6 go the right way. This met our marks.", "r²SCAN+rVV10's surface energies with water, against 7 measured on powders: 62% off on average (our mark is 25%), and 0 are too large in size; the changes between them are 92% off (mark 50%), and 13 of 17 go the right way. This missed our marks.", "The crystals' ionisation energies in HSE06, one-shot or self-consistent, against 9 from photoemission on oxides and GaN: 7% off on average (our mark is 10%), and 3 are too large in size; the changes between them are 71% off (mark 50%), and 24 of 27 go the right way. This missed our marks.", "A search with twice the effort, from another seed, found a lower form, by over 0.02 J/m², in 3 of 34 films with an ending or moved ions that keep their phase. The largest gain was 0.09 J/m², or 8% of their mean surface energy.", "The records give the forms so found, but a film with no such start may have missed as much.", "With hydrogen on the faces, the levels depend on which of several nearly tied arrangements is lowest. In 33 of our first 94 watered films with several forms, those within 0.1 eV of each other differed by over 0.5 eV in the vacuum's step, and by up to 1.9 eV, or 30% of an ionisation energy.", "In PBEsol, Quantum ESPRESSO's energies for each area differ from VASP's by 1.1% on average, in 82 of our bare films.", "On average over the 348 of our bare HfO2 films that had both, one-shot HSE06 differs from self-consistent HSE06 by 0.3% in the energy for each area, +0.05 eV (+0.6%) in the ionisation energy and +0.13 eV (+2.5%) in the gap.", "Another code, our DFT code, with its own PAW files, puts the polar, antipolar and tetragonal crystals' r²SCAN+rVV10 energies over the monoclinic's within 2.1 meV per cation of VASP's, and within 3.5%."], "doubts": ["Some of these results are doubtful; see the notes after them."], "thickness_at_the_crystal's_density_nm": 1.46, "r²SCAN+rVV10_phase": "Of the 64 bonds that its middle has as cut, it has broken 8, and it has made 0 new. As vectors they lie 0.53 Å from the crystal's. The coordination there is 6.6. So it has left its phase, as it was cut. Of the compound's crystals that we calculated, each turned and strained to fit, the nearest to its middle is polar orthorhombic (Pca2₁), with the atoms a root-mean-square 0.08 Å off, and the next is rhombohedral (R3), at 0.25 Å.", "energies": {"about": "The film's energy over that of its crystal and the gases, for the area of its two faces, so it's their mean. The cell takes up 8 H2O, as free molecules at 0 K.", "excess_energy_J_per_m2": {"r²SCAN+rVV10": -0.495, "r²SCAN": -0.558, "PBEsol": -0.572, "LDA": -0.877, "one-shot HSE06": -0.44}, "the_compound's_usual_phase": "monoclinic (P2₁/c)", "the_film's_energy_over_that_phase's_crystal_and_the_gases_meV_per_cation": {"r²SCAN+rVV10": 15.1, "r²SCAN": 21.6, "PBEsol": -2.7, "LDA": -115.3, "one-shot HSE06": 63.0}, "its_own_crystal's_part_of_that_meV_per_cation": {"r²SCAN+rVV10": 152.1, "r²SCAN": 176.4, "PBEsol": 155.8, "LDA": 127.7, "one-shot HSE06": 184.8}, "coverage": "9.01 × (H2O taken up) per nm²", "energy_of_the_change_from_the_bare_film_eV": {"for": "each (H2O taken up)", "r²SCAN+rVV10": -1.371, "r²SCAN": -1.243, "PBEsol": -1.211, "LDA": -1.593, "one-shot HSE06": -1.083, "methods_agree_on_the_sign": "yes"}}, "r²SCAN+rVV10_stress": {"about": "The film's stress beyond its crystal's, as the mean of its two faces. It's positive where a face would shrink, and x is along the cell's first axis.", "excess_stress_N_per_m": {"xx": -1.17, "yy": -4.6, "xy": -0.45}}, "levels_eV": {"the_top's_vacuum_over_the_bottom's": {"r²SCAN+rVV10": 3.42, "r²SCAN": 3.42, "PBEsol": 3.19, "LDA": 3.21}, "about_the_edges": "Against the vacuum beside each face. The film's own edges are its last filled and first empty levels, wherever in the film they lie.", "the_film's_own_edges": {"r²SCAN+rVV10": {"top": {"ionisation_energy": 7.7, "electron_affinity": 4.48}, "bottom": {"ionisation_energy": 4.28, "electron_affinity": 1.06}, "gap": 3.22}, "one-shot HSE06": {"top": {"ionisation_energy": 8.49, "electron_affinity": 4.37}, "bottom": {"ionisation_energy": 5.07, "electron_affinity": 0.96}, "gap": 4.11}}}, "r²SCAN+rVV10_structure": {"about": "Coordinations are Hoppe's effective ones, with their weighted bond lengths. An anion's charge is Bader's, with its hydrogens'. A face's anions are those down to 1.2 Å under its outer layer of cations.", "space_group_within_0.05_A": "P1", "its_cut_leaves_two_like_faces": false, "the_crystal": {"coordination": 7.3, "bond_A": 2.161, "bader_charge_e": 2.68, "anions": ["8 O on 4 cations at 2.20 Å, -1.34 e"]}, "layers_of_cations_from_the_top": {"coordination": [6.7, 6.6, 6.6, 6.5, 6.5], "bond_A": [2.121, 2.119, 2.118, 2.117, 2.115], "bader_charge_e": [2.67, 2.66, 2.66, 2.66, 2.66]}, "spacings_between_them_A": [2.966, 2.977, 2.977, 2.983], "their_changes_from_the_crystal's_percent": [1.5, 1.8, 1.9, 2.1], "each_face's_anions_and_any_foreign_ones_inside": {"top": ["4 O on 3 cations at 2.09 Å, -1.31 e", "2 O on 4 cations at 2.17 Å, -1.34 e", "2 OH on 1 cation at 2.08 Å, -0.67 e", "2 OH on 2 cations at 2.13 Å, -0.68 e", "1 OH2 on 0 cations, +0.01 e", "1 OH2 on 1 cation at 2.27 Å, +0.01 e"], "bottom": ["4 O on 3 cations at 2.10 Å, -1.32 e", "2 O on 4 cations at 2.18 Å, -1.33 e", "2 OH on 1 cation at 2.14 Å, -0.71 e", "1 OH on 2 cations at 2.17 Å, -0.69 e", "1 OH on 3 cations at 2.28 Å, -0.69 e", "2 OH2 on 1 cation at 2.37 Å, -0.02 e"]}, "cell_A": [[7.16, 0.0, 0.0], [3.58, 6.201, 0.0], [0.0, 0.0, 32.3]], "fractional_positions": {"O": "0.8254 0.3738 0.7834; 0.9466 0.0158 0.7486; 0.4833 0.6100 0.7347; 0.0895 0.4548 0.7339; 0.6907 0.8109 0.7112; 0.2231 0.0842 0.7017; 0.6288 0.1996 0.6919; 0.1492 0.7389 0.6851; 0.8130 0.4096 0.6759; 0.2789 0.3708 0.6525; 0.8148 0.8779 0.6429; 0.4459 0.7887 0.6418; 0.0234 0.1016 0.6182; 0.5452 0.4168 0.6069; 0.9621 0.5130 0.6032; 0.4813 0.0609 0.5991; 0.1408 0.7229 0.5803; 0.6191 0.6955 0.5603; 0.1611 0.1852 0.5520; 0.7735 0.1027 0.5496; 0.3621 0.4134 0.5244; 0.8877 0.7259 0.5144; 0.3034 0.8230 0.5109; 0.8197 0.3721 0.5094; 0.4826 0.0333 0.4884; 0.9602 0.0102 0.4681; 0.5043 0.4979 0.4594; 0.1122 0.4138 0.4578; 0.7030 0.7254 0.4325; 0.2286 0.0389 0.4223; 0.6468 0.1330 0.4186; 0.1594 0.6845 0.4174; 0.8234 0.3455 0.3970; 0.3017 0.3225 0.3765; 0.8453 0.8076 0.3672; 0.4489 0.7262 0.3659; 0.0434 0.0438 0.3389; 0.5788 0.3367 0.3301; 0.9875 0.4412 0.3267; 0.5002 0.9974 0.3253; 0.1679 0.6524 0.3058; 0.6393 0.6360 0.2872; 0.1907 0.1253 0.2737; 0.8085 0.0218 0.2708; 0.3880 0.3585 0.2478; 0.9438 0.6197 0.2394; 0.3109 0.7469 0.2360; 0.8500 0.3214 0.2316", "H": "0.9218 0.4168 0.7704; 0.6856 0.4666 0.7697; 0.8952 0.1577 0.7652; 0.8404 0.9717 0.7531; 0.1800 0.4996 0.7476; 0.3462 0.7289 0.7435; 0.6226 0.7398 0.7263; 0.1818 0.2112 0.7204; 0.8900 0.9769 0.2453; 0.1714 0.1335 0.2440; 0.3519 0.5897 0.2379; 0.5047 0.2296 0.2359; 0.0985 0.5429 0.2339; 0.8954 0.5115 0.2324; 0.4412 0.7413 0.2263; 0.7191 0.3635 0.2166", "Hf": "0.9508 0.0655 0.6794; 0.9654 0.5832 0.6756; 0.4708 0.5212 0.6739; 0.4873 0.0395 0.6663; 0.2852 0.3847 0.5855; 0.3022 0.8852 0.5850; 0.8052 0.8362 0.5799; 0.8197 0.3469 0.5776; 0.6266 0.6940 0.4936; 0.6425 0.1984 0.4918; 0.1459 0.1485 0.4891; 0.1593 0.6610 0.4848; 0.9706 0.0072 0.4003; 0.9835 0.5092 0.4003; 0.4889 0.4597 0.3969; 0.5010 0.9714 0.3931; 0.3116 0.3197 0.3099; 0.3235 0.8210 0.3080; 0.8265 0.7640 0.3056; 0.8327 0.2954 0.2977"}}, "notes_on_the_results": {"doubts": ["This film has left the phase that it was cut from, so its values are those of what it became, and its energy for each area isn't that phase's surface energy. ", "Some of its molecules are on no cation, and can turn at little cost, so its levels and the vacuum's step are those of just one of many nearly tied arrangements.", "The bare film keeps this phase only while its symmetry is held, and the ending's energy counts from that held film."]}, "run_times": ["a crystal's r²SCAN+rVV10 relaxation in VASP, with steps from PET-MAD, 6 runs (12 atoms): 264 to 519 s each on 8 vCPUs (AMD EPYC).", "a search of the faces with the learned potential PET-MAD, 5 runs (60 to 84 atoms): 529 to 2,061 s each on 16 vCPUs (AMD EPYC, Intel Xeon).", "a film's r²SCAN+rVV10 relaxation in VASP, with steps from PET-MAD, 19 runs (60 to 84 atoms): 548 to 2,347 s each on 16 vCPUs (AMD EPYC, Intel Xeon).", "relaxations with the learned potential PET-MAD, 4 runs (60 to 84 atoms): 88 to 122 s each on 8 vCPUs (AMD EPYC, Intel Xeon).", "a film's single points in VASP, in r²SCAN+rVV10, r²SCAN, PBEsol and the LDA, with Bader's charges by critic2, 2 runs (60 to 84 atoms): 945 to 1,391 s each on 16 vCPUs (AMD EPYC, Intel Xeon).", "a film's one-shot HSE06 single point in VASP, after one in r²SCAN+rVV10 (84 atoms): 1,244 s on 32 vCPUs (Intel Xeon).", "a crystal's single points in VASP, in r²SCAN+rVV10, r²SCAN, PBEsol and the LDA, with Bader's charges by critic2, 2 runs (12 atoms): 249 to 277 s each on 8 vCPUs (AMD EPYC).", "a crystal's one-shot HSE06 single point in VASP, after one in r²SCAN+rVV10, 3 runs (12 atoms): 135 to 213 s each on 8 vCPUs (AMD EPYC).", "a crystal's r²SCAN+rVV10 relaxation in VASP, with steps from PET-MAD, 3 runs (12 to 24 atoms): 415 to 482 s each on 16 vCPUs (AMD EPYC).", "a crystal's single points in VASP, in r²SCAN+rVV10, r²SCAN, PBEsol and the LDA, with Bader's charges by critic2 (12 atoms): 176 s on 16 vCPUs (AMD EPYC).", "a film's one-shot HSE06 single point in VASP, after one in r²SCAN+rVV10 (60 atoms): 1,663 s on 16 vCPUs (Intel Xeon).", "a molecule's r²SCAN+rVV10 relaxation in VASP, and its single points in the other functionals (3 atoms): 457 s on 16 vCPUs (AMD EPYC)."]}